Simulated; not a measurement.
{"formula": "InTe", "space_group": "R-3m", "property": "point defect", "of": {"defect": "Br on Te's site"}, "method": {"name": "r²SCAN+rVV10 supercell at one k-point, searched from several starting structures in PBEsol, corrected for its size, and set against HSE06's band edges", "program": "VASP 6.6.1, with our DFT code for the band edges and the permittivity, and pydefect 0.10.1 for the correction"}, "notes": ["Charges from +1 to −3 were calculated, in a supercell of 48 atoms whose images lie 12.7 Å apart. There, at one mean-value k-point, away from Γ, VASP relaxed 17 defect structures with PBEsol, and then, with r²SCAN+rVV10, the best at each charge that the defect held. A relaxation stops, often at its first step in the second functional, once it is predicted to gain under 4 meV more in the first or 8 meV in the second, and that gain is counted. One that runs out of steps may have up to 50 meV left. The size correction (after Kumagai and Oba) uses a static permittivity of 8.7 to 11.7 by axis.", "Br₂ is taken as no richer than at 1000 K and 1 bar, and all else is at 0 K.", "Only the nearest neighbours are listed, so longer bonds may be left out.", "The remaining notes are on the crystal's structure and ground state.", "Without spin–orbit coupling, a narrow gap in r²SCAN+rVV10 of a compound of Sb, Te, Hg or Tl can be too wide as well as too narrow."], "values": {"host_band_gap_eV": 0.96, "stable_charges": [1, -1], "transition_levels": [{"charges": "+1/-1", "above_valence_band_eV": 0.77, "below_conduction_band_eV": 0.19}], "formation_energy_with_fermi_level_at_valence_band_top_eV": {"+1": 0.37, "-1": 1.9, "-2": 3.1, "-3": 4.24}, "formation_energy_with_fermi_level_in_mid_gap_eV": 0.85, "growth_for_these_energies": {"favours_the_defect": "most", "chemical_potentials_from_elements_at_0_K_eV": {"Br": -1.45, "Te": -0.84}, "in_equilibrium_with": ["solid InBr from the Materials Project"]}}, "structure": {"cell": {"a": 4.317, "c": 26.71}, "sites": [["In", "6c", 0, 0, 0.052], ["Te", "6c", 0, 0, 0.2298]], "relaxed_in": "r²SCAN+rVV10", "starting_structure": "a calculated one from the Alexandria database"}, "ground_state": {"method": "r²SCAN+rVV10", "program": "our DFT code", "energy_above_hull_meV_per_atom": 0, "magnetic_order": "none"}, "notes_on_the_results": {"notes": ["Aligned by the mean electrostatic potential, HSE06's valence-band top lies 0.15 eV below r²SCAN+rVV10's, and its conduction-band bottom 0.21 eV above r²SCAN+rVV10's, whose gap is 0.59 eV with the supercell's settings. These values leave out spin–orbit coupling, which narrows the ground state's gap by 0.10 eV. Unless it is said below, a deep level stays put while those edges move, so its depth changes by that edge's shift.", "The level (+1/−1) takes more than one electron at once (negative U), and there the charge 0 lies 0.16 eV higher by a hydrogen-like estimate.", "At a charge of +1, it has 3 In at 2.87 Å, where Te had 3 In at 2.85 Å, and lies 0.5 Å off the site. At a charge of −1, it has 3 In at 2.76 to 3.34 Å, where Te had 3 In at 2.85 Å, and lies 0.9 Å off the site.", "At a charge of −3 it or the atoms near it can rearrange, but the best such structure that was found misses being stable by 0.42 eV where it comes nearest: it has 2 In at 2.83 to 2.98 Å and 1 Te at 3.44 Å, where Te had 3 In at 2.85 Å (of which 1 In is now 3.68 Å away), and lies 1.3 Å off the site, and 3 In atoms have moved 0.7 to 0.8 Å towards the defect's site."], "on_the_method": {"known_error": "Twenty donors' levels were 0.15 eV from measured ones on average, but the seven deeper than 0.1 eV were 0.4 off and the worst 1.4; formation energies were 0.5 eV off for Schottky and Frenkel pairs, nearly all in halides, and a like calculation of neutral oxygen vacancies was 0.8 eV off."}}, "run_times": {"this_property": ["Our DFT code, r²SCAN single point, 2 runs (4 atoms): 5 s (81 k-points) and 7 s (338 k-points) on 4 vCPUs (AMD EPYC).", "Our DFT code, r²SCAN single point with band energies, 2 runs (4 atoms, 196 k-points): 7 s (bands at 9 k-points) and 9 s (bands at 88 k-points) on 4 vCPUs (AMD EPYC).", "Our DFT code, HSE06 single point with band energies (4 atoms, 100 k-points, bands at 2 k-points): 6.8 min on 16 vCPUs (AMD EPYC).", "Our DFT code, r²SCAN single point with band energies (4 atoms, 196 k-points, bands at 4 k-points): 7 s on 4 vCPUs (AMD EPYC).", "Our DFT code, r²SCAN DFPT Γ-point phonons, permittivity and Born charges with their ground state (4 atoms, 338 k-points, further k-points of its own for the field's response): 43 s on 16 vCPUs (AMD EPYC).", "pydefect, finite-size charge corrections, 18 runs: 2 to 3 s each on 4 vCPUs (AMD EPYC), summing to 39 s.", "Its runs, timed or not, include those on the perfect crystal, and any on an element, but not those behind its hull of competing phases."]}}